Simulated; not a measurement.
{"formula": "Pd5CdSe", "space_group": "P4/mmm", "property": "Bader charges", "method": {"name": "r²SCAN, with Bader's analysis of the density", "program": "our DFT code", "known_error": "In our tests on over 100 crystals, our DFT code's and VASP's mean charges of an element differed by 0.01 e in the median, and by about 0.3 e at most, in perchlorates, where our DFT code's match a calculation with all the electrons."}, "notes": ["Sites are numbered by element in the order of the structure's list, and are given only where an element's atoms differ by 0.05 e or more.", "A Bader charge is not an oxidation state: in a salt it's usually smaller, and in an alloy it also counts how the atoms share the space.", "Our own script averages the atoms' charges, and gives any maximum of the density on a bond between two like atoms of a non-metal or metalloid to those atoms.", "Electrons between the atoms, as in an electride, count as an atom's unless the density has a maximum there."], "values": {"mean_charges_e": {"Pd": -0.09, "Cd": 0.55, "Se": -0.12}, "charges_of_unlike_sites_e": {"Pd1": -0.21, "Pd2": -0.06}, "mean_basin_volumes_Å3": {"Pd": 16.8, "Cd": 14.8, "Se": 15.8}}, "structure": {"cell": {"a": 4.027, "c": 7.075}, "sites": [["Pd", "1a", 0, 0, 0], ["Pd", "4i", 0, 0.5, 0.2834], ["Cd", "1c", 0.5, 0.5, 0], ["Se", "1b", 0, 0, 0.5]], "relaxed_in": "r²SCAN", "starting_structure": "a calculated one from the Materials Project"}, "ground_state": {"method": "r²SCAN", "program": "our DFT code", "energy_above_hull_meV_per_atom": 0, "magnetic_order": "none"}, "run_times": {"this_property": ["Our DFT code, r²SCAN single point with Bader charges (7 atoms, 720 k-points): 17 s on 4 vCPUs (AMD EPYC)."]}}